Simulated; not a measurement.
{"formula": "K2ScNpS4", "space_group": "P2/m", "property": "orbital make-up of the electronic states", "method": {"name": "r²SCAN+rVV10, with Löwdin's projections of the states", "program": "our DFT code", "known_error": "In our tests on 61 crystals, our DFT code and VASP agreed within 0.05 eV on a centre and 1 point on a share nine times in ten, but another choice of orbitals often changes a share by 10 to 60% of itself, and typically moves a centre by 0.1 eV, or by 0.3 for an early metal's d and 0.7 for a metal's p."}, "notes": ["Our DFT code projects the states on free atoms' orbitals, made orthogonal by Löwdin's method, and our own script averages over energy, so counts and shares are approximate.", "A shell's centre is the mean energy of the middle 80% of its filled states, over all its element's atoms, and its marks are the means around their 10% and 90% points. Its count includes its share of the bonds, so a formally empty shell has one too.", "Energies are from the valence-band top, and states are counted down to −12 eV, or −17 for K 3p, Sc 3d, Np 6d and S 3p. A shell may have gaps between its marks, so its centre is a mean and needn't be a level. Weight in a distant band can pull a mark far out, and the centre too.", "In reality the 5f states of Np are much changed by spin–orbit coupling and by correlation, which are left out, so their figures are only a rough guide.", "The shares of the highest filled and the lowest empty state are means over any states that are degenerate with them. Those within 0.3 eV can differ, since a flatter band nearby can outweigh that state.", "The rest of the states lies in shells that aren't named, such as most elements' outer s, or in no orbital, as between the atoms. Most metals' empty p shells aren't projected on, so their neighbours' counts and shares take in part of that weight.", "The d shells of Sc and Np are wide enough to take in part of the neighbours' states, so their weight in the filled states can be too high.", "The remaining notes are on the crystal's structure and ground state.", "A partly filled 5f shell has several states in r²SCAN, and a calculation can end in one that is up to 0.1 eV per atom above the lowest, with another gap and another ranking of the magnetic orders.", "The ground state's moments on neptunium are the spins alone, without the orbital moments that spin–orbit coupling brings. The real moments on neptunium, and their order, may be quite different, or they may vanish.", "r²SCAN puts the filled 5f levels of neptunium too high and the empty ones too low, so the real gap may be much wider than r²SCAN's.", "With spin–orbit coupling a gap in r²SCAN+rVV10 is usually too narrow, so it needn't be nearer the real one than the gap without.", "r²SCAN+rVV10 can choose the wrong magnetic order, or give one to a crystal that really has none."], "caution": "The crystal's structure or ground state is in some doubt; see the notes after the results.", "values": {"filled_shells": {"K 3p": {"electrons_per_atom": 6.0, "centre_eV": -14.99, "lower_mark_eV": -15.3, "upper_mark_eV": -14.5}, "Sc 3d": {"electrons_per_atom": 1.5, "centre_eV": null, "lower_mark_eV": null, "upper_mark_eV": -2.5}, "Np 6d": {"electrons_per_atom": 2.0, "centre_eV": null, "lower_mark_eV": null, "upper_mark_eV": -3.0}, "Np 5f": {"electrons_per_atom": 4.2, "centre_eV": -0.99, "lower_mark_eV": -2.7, "upper_mark_eV": -0.6}, "S 3p": {"electrons_per_atom": 4.9, "centre_eV": -3.68, "lower_mark_eV": -4.9, "upper_mark_eV": -2.7}}, "shares_within_0.3_eV_of_the_valence_band_top_percent": {"Np 5f": 68, "S 3p": 22, "Np 6d": 4, "Sc 3d": 4, "the rest": 2}, "shares_within_0.3_eV_of_the_conduction_band_bottom_percent": {"Sc 3d": 48, "Np 6d": 27, "S 3p": 9, "Np 5f": 3, "the rest": 14}, "shares_of_the_highest_filled_state_percent": {"Np 5f": 67, "S 3p": 32, "the rest": 1}, "shares_of_the_lowest_empty_state_percent": {"Sc 3d": 50, "Np 6d": 27, "S 3p": 8, "the rest": 15}, "other_spins_edge_below_the_valence_band_top_eV": 2.23, "other_spins_edge_above_the_conduction_band_bottom_eV": 0.23, "top_and_bottom_have_opposite_spins": false}, "structure": {"cell": {"a": 6.904, "b": 3.98, "c": 7.591, "beta": 107.53}, "sites": [["K", "1a", 0, 0, 0], ["K", "1e", 0.5, 0.5, 0], ["Sc", "1f", 0, 0.5, 0.5], ["Np", "1g", 0.5, 0, 0.5], ["S", "2m", 0.2172, 0, 0.6969], ["S", "2n", 0.2479, 0.5, 0.2965]], "relaxed_in": "r²SCAN+rVV10", "starting_structure": "a calculated one from the Alexandria database"}, "ground_state": {"method": "r²SCAN+rVV10", "program": "our DFT code", "energy_above_hull_meV_per_atom": 22, "magnetic_order": "ferromagnetic", "kind_of_order_is_decided_in_this_method": false}, "notes_on_the_results": {"notes": ["Part of Sc 3d lies far down, among the s bands, which pull its lower mark down to −9.6 eV, and can pull its centre too, which comes out at −4.02 eV, so neither is given as a value.", "Part of Np 6d lies far down, among the s bands, which pull its lower mark down to −13.4 eV, and can pull its centre too, which comes out at −5.56 eV, so neither is given as a value.", "The highest energy at which K 3p holds most of the states is −14.65 eV, and the next band begins 0.50 eV above that.", "The remaining notes are on the crystal's structure and ground state.", "The magnetic order is undecided, since the lowest states are too close to rank with confidence.", "The gap depends on the order: in r²SCAN+rVV10 and on the same k-points, another state, with opposed spins and no net moment, has a gap that is 0.12 eV wider."]}, "run_times": {"this_property": ["Our DFT code, r²SCAN+rVV10 single point with density of states (8 atoms, 160 k-points, 1,008-point k-mesh for the density of states, spin-polarised): 4.8 min on 16 vCPUs (Intel Xeon)."]}}